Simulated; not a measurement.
{"formula": "TaSbO4", "space_group": "Pnna", "property": "a calculation that gave no result", "of": {"calculation": "a search for hops corrected by DFT", "settings": {"ion": "Sb", "by": "vacancy", "directions": 3}}, "method": {"name": "a search for hops corrected by DFT, for the crystal as relaxed in r²SCAN", "program": "UPET 0.3.1, and the DFT code"}, "notes": ["The remaining notes are on the crystal's structure and ground state.", "In a wide-gap oxide of Ti, V, Nb, Ta, Mo or W, the gap in r²SCAN is typically 0 to 15% below the measured edge of absorption, by our tests."], "structure": {"cell": {"a": 5.56, "b": 11.887, "c": 4.97}, "sites": [["Ta", "4d", 0.1236, 0.25, 0.25], ["Sb", "4c", 0.25, 0, 0.6958], ["O", "8e", 0.0808, 0.0948, 0.4165], ["O", "8e", 0.1513, 0.6991, 0.5075]], "relaxed_in": "r²SCAN", "starting_structure": "a calculated one from the Materials Project"}, "ground_state": {"method": "r²SCAN", "program": "dft", "energy_above_hull_meV_per_atom": 0, "magnetic_order": "none"}, "notes_on_the_results": {"notes": ["No barrier is given for Sb by vacancies in all three directions, since DFT didn't settle the saddle in 10 steps from the learned potential's structure. The search ran in the learned potential PET-MAD, in a supercell of 96 atoms that repeats every 11.1 Å, with the crystal's lattice held. The vacancy is made by removing Sb³⁺, against a uniform background charge. A real vacancy may take a lower charge than that. In PET-MAD the perfect supercell is slightly unstable: relaxed from small random shifts, its atoms end up to 0.24 Å from their sites, and its energy falls by 0.8 meV per atom, or 0.08 eV in all. The hops are those of the distorted supercell, with one of each kind standing for the rest. Energies are counted from the vacancy's lowest form, and the potential's values, in the same supercell, are in brackets. Those values and all of the potential's other figures below come from structures that the potential relaxed and DFT didn't. The hops calculated in r²SCAN are one of 3.39 Å in the ac plane, with its saddle at 3.44 eV (1.54); one of 5.97 Å in the bc plane, at 7.74 eV (1.97). DFT's steps broke off before they had settled the saddle at 3.44 eV and the saddle at 7.74 eV, so each of those energies is only the last step's, and is no result. The potential's own energies, on structures that it relaxed and DFT didn't, give 1.97 eV in this supercell. Taken as they stand, DFT's give a path in all three directions at 7.74 eV. That figure comes from a run that broke down, so it is no result. The potential's own figures are also in doubt, since the top of a hop that may decide the barrier changes from 1.54 to 3.19 eV between supercells of 96 and 288 atoms. In the supercell the potential has 1.68 eV for the saddle that limits its own easiest path, and on the same structures, with no atom moved, a second potential, PET-OMat, has 1.84 eV."]}, "run_times": {"this_calculation": ["The learned potential PET-MAD, relaxations and nudged elastic bands for a vacancy's hops, then single points of the smaller cell in PET-OMat (95 atoms, at least 3 paths, minima and saddles relaxed again with 287 atoms): 70 min on 16 vCPUs (AMD EPYC).", "The learned potential PET-MAD, finite-difference Hessian to precondition DFT's steps, 3 runs (95 atoms): 2.0 min each on 4 vCPUs (AMD EPYC), summing to 6.0 min.", "r²SCAN single point, 24 runs (95 atoms, 1 k-point, charged cell): 19 to 54 s each on 4 vCPUs, summing to 15 min.", "Together these used 20 vCPU-hours."]}}